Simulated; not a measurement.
{"formula": "CrVTe4", "space_group": "C2/m", "property": "magnetocrystalline anisotropy and orbital moments", "method": {"name": "r²SCAN with spin–orbit coupling, in the projected form, by second variation, summed by tetrahedra, without the spins' canting", "program": "dft", "known_error": "On 20 ferromagnetic metals in our tests, given their measured structures and orders, it had the measured easy direction for 16 and the anisotropy constant within a factor of two for 10, but another order can reverse its sign. r²SCAN has no unique form for spins that can tilt. On 60 random magnets with small cells, in the DFT code but with smearing, older PAW data and coarser k-meshes, the spin–orbit part in its multicollinear form, which we trust less, differed from the projected form's by a median of 21%, and had the other sign for 6."}, "notes": ["The anisotropy is for 0 K, and includes the dipolar energy. We haven't tested the orbital moments against measurements.", "An element's sites are numbered as they come in the structure.", "The remaining notes are on the crystal's structure and ground state.", "r²SCAN+rVV10 can give a metal moments that are too large, or that the real one lacks, and can choose the wrong order."], "caution": "Some of these results are doubtful; see the notes after them.", "structure": {"cell": {"a": 14.235, "b": 3.72, "c": 6.675, "beta": 118.46}, "sites": [["Cr", "2a", 0, 0, 0], ["V", "2d", 0, 0.5, 0.5], ["Te", "4i", 0.1275, 0, 0.4582], ["Te", "4i", 0.3729, 0, 0.0402]], "relaxed_in": "r²SCAN+rVV10", "starting_structure": "a calculated one from the Alexandria database"}, "values": {"anisotropy_constant_MJ_per_m3": 0.13, "anisotropy_energy_meV_per_magnetic_atom": 0.061, "easy_axis": "[−0.04 0 1]", "hard_axis": "[0.87 0 1]", "direction_is_clear_of_the_k_point_error": false, "spin_magnetisation_T": 0.3, "orbital_moments_μB": {"spins along [−0.04 0 1]": {"Cr": 0.018, "V": -0.04, "Te1": 0.008, "Te2": 0.013}, "spins along b": {"Cr": 0.02, "V": -0.031, "Te1": 0.013, "Te2": 0.009}}}, "ground_state": {"method": "r²SCAN+rVV10", "program": "dft", "energy_above_hull_meV_per_atom": 64, "magnetic_order": "ferromagnetic"}, "notes_on_the_results": {"notes": ["Spin–orbit coupling is added to the collinear state by second variation. In r²SCAN the spin moments within atomic spheres are Cr 2.97, V 1.63, Te1 −0.17, Te2 −0.16 μB. The magnetic atoms are taken to be those of Cr and V.", "The easiest direction comes out as [−0.04 0 1]. Spins along b cost 0.061 meV per magnetic atom more, and along [0.87 0 1], the hardest, 0.907. The barrier between the first two is K = 0.125 MJ/m³, to within about 0.109 from the k-points and how they are summed. K is too near its error, so which direction is easier isn't settled.", "In meV per magnetic atom, the energy along b less that along [−0.04 0 1] is made of +0.018 from spin–orbit coupling in second variation with smearing, +0.046 from removing the smearing and −0.004 from the dipolar fields between the atoms (without a sample's shape). Half the change in each element's spin–orbit energy is Cr −0.001, V −0.010, Te −0.033. That splits what two elements cause together equally between them, and would add up to the first part if second order were exact. Here the shares add up to −0.044, which is far from it, so they are at best a rough guide to which element causes the anisotropy.", "Orbital moments are means over a site's atoms, projected on orthogonalised (Löwdin) atomic orbitals, in second variation, and positive where parallel to the atom's spin.", "The anisotropy field 2|K|/M would be 1.06 T and the hardness 1.34, but no field, magnetic hardness or energy product is given as a value, since K's sign isn't settled.", "The dipolar part is summed over the spin density of the run without spin–orbit coupling. It leaves out each atom's field on itself, taking an atom to be all the points that lie nearest to it.", "In its projected form, r²SCAN sees the spin density only along the direction that is being tested, so a tilt of the spins away from that direction has no exchange field. Symmetry lets the spins cant when they lie along some of these directions. The projected form leaves out the energy of that canting, which can exceed the whole anisotropy, and reverse its sign.", "The finest k-mesh has 7,776 points. The directions' energies are summed on it by tetrahedra, which have no smearing but converge more slowly with the k-mesh. The density, the spin and orbital moments and the elements' shares have a Gaussian smearing of 0.1 eV. The PAW data and the cutoff, of 528 eV, are the defaults of the DFT code."]}, "run_times": {"this_property": ["r²SCAN single point (6 atoms, 288 k-points, spin-polarised): 32 s on 4 vCPUs (Intel Xeon).", "NumPy and SciPy, dipolar sum over the spin density: 3 s on 4 vCPUs (Intel Xeon).", "r²SCAN single point with force-theorem magnetic anisotropy, continued from the converged state, 2 runs (6 atoms, 288 k-points, spin-polarised): 4.6 min (2,304-point k-mesh for the non-self-consistent bands) and 10 min (7,776-point k-mesh for the non-self-consistent bands) on 4 vCPUs (Intel Xeon).", "Together these used 62 vCPU-minutes."]}}